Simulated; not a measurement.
{"material": "amorphous SiO₂/largely crystalline HfO₂ with an oxide layer of 75% B and 25% Ga", "family": "dipole layers between amorphous silica and largely crystalline hafnia", "design": {"dopant": "B", "codopant": "Ga", "share": 25}, "added_cations_1e14_per_cm2": {"B": 5.44, "Ga": 1.81}, "method": "Learned potentials made this structure. NEP89 quenched the two films, and PET-MAD relaxed them, and then, with every mass set to 25 u, melted the middle of the stack at 5000 K, held it at 3200 K for 4.5 ps, cooled it to 1400 K in 9 ps and then to 100 K, and relaxed it. r²SCAN at 500 eV (PAW, Γ point, dipole correction) then relaxed it for up to 12 steps, towards 0.12 eV/Å. Atoms tagged 0 stayed where the potentials put them, and those tagged 2 moved as one body. The undoped stacks' and crystalline oxides' values were calculated beforehand in the DFT code, with the same PAW files. A threshold shift is the vacuum step of a blank, which is the same stack with a layer of HfO₂, less this stack's.", "check_against_measurements": "This method missed its check: for six elements, differences between mean shifts were 0.32 V off, where 0.25 was allowed and predicting no change gives 0.44. That supports a large change's direction, and not its size. The other quantities are unchecked. No measured shift was compared for B. No measured shift was compared for Ga.", "limits": "There is no silicon channel, gate metal or fixed charge, and the layer was put at the interface by hand. The potentials have no explicit long-range electrostatics. PET-MAD's energies favour large dipoles more than r²SCAN's do, so it probably exaggerates differences between layers. The slab's free faces can set its gap. The melt's height is fixed by an assumed volume for each oxide, which the added thickness mostly repeats.", "note": "This is one small glass. Its step scatters from glass to glass by 0.6 to 1.2 V, depending on the layer, so only the mean of many is a prediction. A state's shares are as the DFT code divides it among the atoms, and another division would give other shares.", "zero_of_the_shifts": "The blank only adds HfO₂ to HfO₂, which should shift nothing, yet its vacuum step lies 0.26 ± 0.05 V from that of the stack with no layer, for an unknown cause. So the zero of these shifts is unsure by about that much, and those from the blank were mostly more negative than the measured ones.", "threshold_shift_of_all_cells_V": {"mean": 0.026, "standard_error": 0.08, "cells": 128, "mean_from_the_stack_with_no_layer": 0.29}, "r2SCAN": {"vacuum_step_hafnia_less_silica_eV": -2.547, "slab_gap_eV": 3.567, "highest_filled_state_shares": {"Si": 0.01, "O": 0.94, "Hf": 0.01, "B": 0.04, "Ga": 0.0}, "lowest_empty_state_shares": {"Si": 0.0, "O": 0.46, "Hf": 0.54, "B": 0.0, "Ga": 0.0}, "threshold_shift_V": 0.242, "largest_force_left_eV_per_angstrom": 0.083, "dopants": {"B": {"effective_coordination_number": 3.09, "oxygen_bond_angstrom": 1.383, "share_of_its_oxygens_on_Si": 0.25, "share_of_its_oxygens_on_Hf": 0.56}, "Ga": {"effective_coordination_number": 3.87, "oxygen_bond_angstrom": 1.848, "share_of_its_oxygens_on_Si": 0.5, "share_of_its_oxygens_on_Hf": 0.62}}, "Si_O_Si_bridges": 41, "oxygens_on_one_Si": 14, "O_O_bonds": 0}, "structure_from_the_learned_potentials": {"cell_angstrom": [10.5, 10.5, 29.0], "elements": "Si O Si Si Si O O Si O O Si O O O O O Si O Si O O O O Si O Si Si O O O O Si O O O Si Si Si O O O Si Si Si Si O Si O O O O O O Si O O Si O O O O O O O O O Si O O Si O O Hf Hf O O O O Hf O Hf O O O O O O O Hf O O O O Hf Hf O O O Hf Hf O O Hf Hf O O O Hf O O O O O O O Hf Hf O Hf O O O O O O O O Hf O Hf O Hf Hf O O Hf O Hf O Hf O Hf Hf O B B O B Ga O Ga O O O O O O O O B O B B O", "tags": "00010100000110000111010101100011010000111011011010101100001101001110101121222121112211121121222212212221221122112221221111221112121121122122111111111111111111111111", "positions_angstrom": [[4.517, 4.554, 6.318], [3.075, 4.313, 7.012], [4.161, 9.939, 6.335], [7.912, 0.989, 12.401], [8.043, 7.101, 6.401], [4.319, 0.478, 10.315], [4.951, 3.144, 5.662], [3.866, 0.668, 8.816], [1.1, 3.578, 8.678], [8.564, 9.489, 8.767], [5.426, 1.963, 6.679], [0.317, 9.528, 10.15], [9.491, 3.725, 10.559], [9.339, 2.092, 8.406], [1.422, 2.11, 6.571], [8.844, 5.83, 5.804], [1.598, 0.598, 7.152], [5.008, 6.755, 11.956], [3.744, 0.245, 11.81], [8.686, 0.505, 11.038], [9.036, 8.365, 6.463], [5.129, 4.064, 11.64], [6.899, 2.22, 7.244], [5.306, 2.697, 12.542], [2.257, 0.732, 8.63], [5.763, 5.504, 11.219], [9.175, 9.654, 10.269], [7.51, 6.721, 7.899], [4.508, 1.939, 8.033], [8.569, 0.456, 6.51], [0.488, 8.403, 12.422], [9.616, 7.561, 12.192], [5.689, 4.797, 7.425], [8.859, 7.438, 13.635], [2.621, 10.382, 6.116], [6.006, 6.187, 8.197], [9.541, 4.578, 6.52], [8.461, 1.982, 7.025], [3.039, 7.322, 13.446], [5.557, 5.92, 9.687], [8.677, 8.396, 11.167], [9.264, 9.726, 7.299], [3.513, 2.734, 18.433], [0.352, 7.025, 16.209], [1.624, 3.633, 7.125], [2.136, 10.481, 11.808], [1.415, 9.126, 11.285], [5.227, 0.574, 5.864], [7.379, 5.42, 11.361], [0.638, 4.596, 6.261], [1.492, 6.435, 17.283], [5.017, 7.252, 7.477], [7.534, 10.203, 13.303], [3.835, 7.859, 12.149], [9.304, 4.631, 8.153], [4.519, 5.859, 5.327], [5.155, 7.275, 5.85], [0.322, 10.137, 7.344], [5.353, 3.091, 14.083], [4.441, 9.369, 12.378], [6.736, 7.377, 5.466], [2.601, 9.085, 14.968], [4.384, 8.617, 5.429], [4.37, 9.854, 7.975], [9.741, 5.877, 15.988], [9.895, 6.11, 11.559], [8.882, 4.845, 11.587], [8.979, 3.137, 6.003], [1.598, 8.988, 18.372], [10.008, 3.449, 9.039], [4.068, 1.644, 12.511], [8.851, 1.921, 13.383], [3.822, 2.935, 22.153], [2.229, 10.275, 19.764], [9.065, 1.524, 21.667], [3.824, 1.563, 23.627], [2.074, 4.053, 21.85], [4.301, 3.342, 19.762], [0.323, 2.939, 22.148], [7.342, 5.405, 20.118], [5.426, 5.129, 19.551], [2.985, 1.265, 18.831], [5.57, 1.525, 21.667], [3.82, 6.823, 23.598], [4.568, 2.495, 17.168], [0.089, 7.816, 19.973], [5.977, 4.873, 17.702], [2.077, 9.31, 21.839], [9.122, 5.987, 19.698], [6.714, 5.324, 15.163], [7.322, 4.384, 23.671], [0.273, 0.196, 19.759], [3.819, 4.381, 23.673], [0.325, 8.193, 22.119], [5.57, 5.531, 23.236], [9.071, 4.05, 21.856], [6.029, 7.351, 18.41], [3.828, 9.619, 23.657], [9.075, 0.269, 23.244], [9.328, 1.8, 19.359], [5.57, 4.051, 21.861], [0.324, 4.384, 23.665], [7.325, 8.19, 22.123], [6.611, 0.27, 20.015], [0.321, 6.823, 23.591], [5.568, 6.778, 21.645], [7.036, 8.645, 20.093], [2.111, 7.07, 19.314], [5.579, 9.308, 21.842], [2.074, 6.783, 21.64], [9.789, 1.531, 17.481], [3.709, 6.014, 19.148], [7.319, 1.565, 23.628], [0.326, 9.621, 23.657], [0.324, 1.564, 23.618], [8.925, 1.566, 15.762], [3.826, 8.191, 22.12], [7.319, 6.824, 23.599], [5.746, 0.77, 16.677], [3.414, 8.542, 20.057], [8.787, 4.298, 13.118], [0.687, 5.336, 19.709], [9.066, 6.78, 21.641], [7.329, 9.62, 23.662], [8.369, 10.463, 19.068], [4.534, 8.252, 16.049], [7.48, 10.394, 16.196], [2.074, 5.531, 23.229], [9.893, 3.263, 15.068], [7.32, 2.937, 22.154], [9.795, 10.492, 14.996], [5.692, 6.75, 16.504], [9.072, 5.531, 23.232], [9.464, 4.074, 18.822], [7.02, 2.362, 16.187], [5.577, 0.269, 23.246], [2.078, 1.527, 21.665], [5.591, 3.824, 15.866], [9.074, 9.308, 21.839], [2.078, 0.269, 23.243], [4.381, 0.043, 15.511], [8.353, 9.219, 14.819], [9.981, 9.17, 18.561], [4.139, 5.351, 15.987], [2.262, 7.879, 14.413], [3.846, 9.295, 15.501], [5.49, 0.147, 18.521], [0.223, 4.086, 19.405], [8.309, 6.132, 14.93], [7.349, 7.643, 15.734], [2.444, 4.908, 16.548], [10.099, 8.387, 16.684], [0.476, 3.272, 13.19], [0.515, 2.897, 20.032], [7.38, 2.194, 19.974], [6.636, 1.911, 11.997], [8.429, 7.542, 18.572], [1.759, 4.082, 15.102], [2.668, 8.088, 10.98], [9.571, 3.165, 13.524], [1.173, 7.183, 14.827], [7.122, 7.847, 18.99], [0.711, 3.571, 14.51], [2.351, 3.714, 17.924]]}, "structure_after_r2SCAN": {"cell_angstrom": [10.5, 10.5, 29.0], "elements": "Si O Si Si Si O O Si O O Si O O O O O Si O Si O O O O Si O Si Si O O O O Si O O O Si Si Si O O O Si Si Si Si O Si O O O O O O Si O O Si O O O O O O O O O Si O O Si O O Hf Hf O O O O Hf O Hf O O O O O O O Hf O O O O Hf Hf O O O Hf Hf O O Hf Hf O O O Hf O O O O O O O Hf Hf O Hf O O O O O O O O Hf O Hf O Hf Hf O O Hf O Hf O Hf O Hf Hf O B B O B Ga O Ga O O O O O O O O B O B B O", "tags": "00010100000110000111010101100011010000111011011010101100001101001110101121222121112211121121222212212221221122112221221111221112121121122122111111111111111111111111", "positions_angstrom": [[4.517, 4.554, 6.318], [3.075, 4.313, 7.012], [4.161, 9.939, 6.335], [8.131, 0.984, 12.463], [8.043, 7.101, 6.401], [4.345, 0.529, 10.312], [4.951, 3.144, 5.662], [3.866, 0.668, 8.816], [1.1, 3.578, 8.678], [8.564, 9.489, 8.767], [5.426, 1.963, 6.679], [0.403, 9.488, 10.17], [9.539, 3.703, 10.575], [9.339, 2.092, 8.406], [1.422, 2.11, 6.571], [8.844, 5.83, 5.804], [1.598, 0.598, 7.152], [5.137, 6.747, 11.945], [3.862, 0.249, 11.827], [8.8, 0.457, 11.065], [9.036, 8.365, 6.463], [5.284, 4.029, 11.699], [6.899, 2.22, 7.244], [5.491, 2.681, 12.62], [2.257, 0.732, 8.63], [5.888, 5.474, 11.247], [9.253, 9.609, 10.264], [7.51, 6.721, 7.899], [4.508, 1.939, 8.033], [8.569, 0.456, 6.51], [0.606, 8.386, 12.454], [9.749, 7.528, 12.216], [5.689, 4.797, 7.425], [9.048, 7.401, 13.696], [2.621, 10.382, 6.116], [6.006, 6.187, 8.197], [9.541, 4.578, 6.52], [8.461, 1.982, 7.025], [3.236, 7.356, 13.468], [5.673, 5.857, 9.707], [8.792, 8.348, 11.19], [9.264, 9.726, 7.299], [3.929, 2.685, 18.612], [0.728, 6.971, 16.372], [1.624, 3.633, 7.125], [2.252, 10.462, 11.857], [1.519, 9.116, 11.309], [5.227, 0.574, 5.864], [7.498, 5.406, 11.462], [0.638, 4.596, 6.261], [1.856, 6.341, 17.44], [5.017, 7.252, 7.477], [7.753, 10.207, 13.393], [3.978, 7.864, 12.134], [9.304, 4.631, 8.153], [4.519, 5.859, 5.327], [5.155, 7.275, 5.85], [0.322, 10.137, 7.344], [5.559, 3.105, 14.16], [4.595, 9.372, 12.334], [6.736, 7.377, 5.466], [2.964, 9.026, 15.124], [4.384, 8.617, 5.429], [4.37, 9.854, 7.975], [10.069, 5.879, 16.116], [10.024, 6.073, 11.592], [8.999, 4.814, 11.644], [8.979, 3.137, 6.003], [2.099, 8.892, 18.573], [10.008, 3.449, 9.039], [4.268, 1.604, 12.582], [9.163, 1.864, 13.398], [4.338, 2.84, 22.344], [2.731, 10.19, 19.947], [9.581, 1.429, 21.859], [4.34, 1.468, 23.819], [2.591, 3.958, 22.042], [4.755, 3.284, 19.923], [0.839, 2.843, 22.34], [7.849, 5.324, 20.268], [5.923, 5.043, 19.69], [3.454, 1.197, 19.012], [6.087, 1.429, 21.858], [4.336, 6.727, 23.79], [4.948, 2.472, 17.322], [0.609, 7.734, 20.183], [6.391, 4.802, 17.839], [2.593, 9.214, 22.03], [9.636, 5.893, 19.891], [7.05, 5.3, 15.312], [7.839, 4.288, 23.863], [0.781, 0.155, 19.886], [4.335, 4.285, 23.865], [0.842, 8.098, 22.311], [6.087, 5.436, 23.428], [9.587, 3.955, 22.048], [6.537, 7.285, 18.583], [4.344, 9.524, 23.849], [9.591, 0.173, 23.436], [9.84, 1.742, 19.481], [6.086, 3.956, 22.053], [0.841, 4.288, 23.857], [7.841, 8.094, 22.315], [7.14, 0.195, 20.197], [0.838, 6.728, 23.782], [6.084, 6.683, 21.836], [7.551, 8.562, 20.281], [2.612, 6.985, 19.479], [6.096, 9.212, 22.034], [2.591, 6.687, 21.832], [10.121, 1.545, 17.571], [4.223, 5.962, 19.276], [7.836, 1.47, 23.82], [0.843, 9.525, 23.849], [0.84, 1.469, 23.81], [9.24, 1.505, 15.86], [4.343, 8.095, 22.312], [7.836, 6.728, 23.791], [6.099, 0.739, 16.868], [3.923, 8.461, 20.255], [9.003, 4.241, 13.165], [1.225, 5.262, 19.93], [9.583, 6.684, 21.833], [7.845, 9.525, 23.854], [8.875, 10.39, 19.219], [4.832, 8.154, 16.296], [7.795, 10.359, 16.311], [2.59, 5.436, 23.421], [10.122, 3.23, 15.135], [7.836, 2.842, 22.346], [10.061, 10.398, 15.083], [6.053, 6.69, 16.707], [9.588, 5.436, 23.423], [10.019, 4.014, 18.99], [7.335, 2.308, 16.238], [6.094, 0.174, 23.438], [2.594, 1.431, 21.857], [5.929, 3.78, 15.936], [9.591, 9.213, 22.031], [2.594, 0.174, 23.435], [4.737, -0.052, 15.756], [8.574, 9.198, 14.87], [10.476, 9.078, 18.765], [4.477, 5.268, 16.176], [2.563, 7.863, 14.525], [4.18, 9.205, 15.718], [5.984, 0.131, 18.738], [0.774, 4.014, 19.591], [8.63, 6.14, 15.074], [7.683, 7.622, 15.907], [2.776, 4.801, 16.7], [10.571, 8.348, 16.912], [0.742, 3.306, 13.284], [1.02, 2.819, 20.233], [7.91, 2.12, 20.169], [6.85, 1.92, 12.121], [8.938, 7.445, 18.781], [1.992, 4.014, 15.282], [2.776, 8.081, 10.998], [9.828, 3.14, 13.573], [1.495, 7.155, 14.968], [7.631, 7.763, 19.174], [0.952, 3.56, 14.616], [2.731, 3.642, 18.123]]}, "run_times": ["melt and quench of 2 cells with the learned potential PET-MAD, 64 runs (164 atoms): 2,203 to 5,410 s each on 4 vCPUs (AMD EPYC, Intel Xeon).", "r²SCAN relaxation, 128 runs (164 atoms): 99 to 746 s each on 16 vCPUs (AMD EPYC, Intel Xeon).", "HSE06 single point, 4 runs (164 atoms): 382 to 985 s each on 16 vCPUs (AMD EPYC, Intel Xeon)."]}